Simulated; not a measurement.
{"material": "amorphous SiO₂/largely crystalline HfO₂ with an oxide layer of 75% Eu and 25% Ga", "family": "dipole layers between amorphous silica and largely crystalline hafnia", "design": {"dopant": "Ga", "codopant": "Eu", "share": 75}, "added_cations_1e14_per_cm2": {"Eu": 5.44, "Ga": 1.81}, "method": "Learned potentials made this structure. NEP89 quenched the two films, and PET-MAD relaxed them, and then, with every mass set to 25 u, melted the middle of the stack at 5000 K, held it at 3200 K for 4.5 ps, cooled it to 1400 K in 9 ps and then to 100 K, and relaxed it. r²SCAN in VASP at 420 eV (PAW, Γ point, dipole correction) then relaxed it for up to 12 steps, towards 0.12 eV/Å. Atoms tagged 0 stayed where the potentials put them, and those tagged 2 moved as one body. A threshold shift is the vacuum step of a blank, which is the same stack with a layer of HfO₂, less this stack's. The learned potential is poor for open 4f shells, so it melted Y in place of Eu, and only the DFT relaxation tells the two apart. There Eu is trivalent, with its 4f electrons held in the core, so their levels are left out of the gap. Our DFT code has no PAW file of Eu, Gd or Yb with 4f in the core, so VASP calculated these cells. The undoped ones are our DFT code's.", "check_against_measurements": "This method missed its check: for six elements, differences between mean shifts were 0.32 V off, where 0.25 was allowed and predicting no change gives 0.44. That supports a large change's direction, and not its size. The other quantities are unchecked. No measured shift was compared for Eu. No measured shift was compared for Ga.", "limits": "There is no silicon channel, gate metal or fixed charge, and the layer was put at the interface by hand. The potentials have no explicit long-range electrostatics. PET-MAD's energies favour large dipoles more than r²SCAN's do, so it probably exaggerates differences between layers. The slab's free faces can set its gap. The melt's height is fixed by an assumed volume for each oxide, which the added thickness mostly repeats.", "note": "This is one small glass. Its step scatters from glass to glass by 0.6 to 1.2 V, depending on the layer, so only the mean of many is a prediction. A state's shares are of its weight inside VASP's PAW spheres, and another division would give other shares.", "zero_of_the_shifts": "The blank only adds HfO₂ to HfO₂, which should shift nothing, yet its vacuum step lies 0.26 ± 0.05 V from that of the stack with no layer, for an unknown cause. So the zero of these shifts is unsure by about that much, and those from the blank were mostly more negative than the measured ones.", "threshold_shift_of_all_cells_V": {"mean": -0.338, "standard_error": 0.074, "cells": 128, "mean_from_the_stack_with_no_layer": -0.073}, "r2SCAN": {"vacuum_step_hafnia_less_silica_eV": -0.519, "slab_gap_eV": 3.98, "highest_filled_state_shares": {"O": 0.9, "Si": 0.0, "Hf": 0.09, "Eu": 0.01, "Ga": 0.0}, "lowest_empty_state_shares": {"O": 0.22, "Si": 0.06, "Hf": 0.07, "Eu": 0.63, "Ga": 0.02}, "threshold_shift_V": -1.1, "largest_force_left_eV_per_angstrom": 0.125, "dopants": {"Eu": {"effective_coordination_number": 5.43, "oxygen_bond_angstrom": 2.285, "share_of_its_oxygens_on_Si": 0.46, "share_of_its_oxygens_on_Hf": 0.58}, "Ga": {"effective_coordination_number": 3.96, "oxygen_bond_angstrom": 1.874, "share_of_its_oxygens_on_Si": 0.43, "share_of_its_oxygens_on_Hf": 0.29}}, "Si_O_Si_bridges": 41, "oxygens_on_one_Si": 14, "O_O_bonds": 0}, "structure_from_the_learned_potentials": {"cell_angstrom": [10.5, 10.5, 29.0], "elements": "O O O O O O Si Si O Si Si O Si Si O O O Si O O O O O Si O Si O O O O O O Si O O Si Si Si O Si O O O O Si O O O Si O O Si Si Si O Si O O O Si O Si O O O Si O O O Si O O O Hf O Hf O O Hf O O O O O Hf Hf O O O O O O Hf O Hf O O O O Hf O O O O O O Hf Hf Hf Hf O O Hf O O O Hf Hf O O O Hf O O O Hf Hf Hf O Hf O O O Hf Hf O O Hf O O O O O Hf O O O Eu Eu O O O Ga O O O Eu Eu O O O Eu Ga Eu", "tags": "01001011010111000000111110000110010111011001010100001110001000111111111121122112221212221211211211112221111212112222212221212222212112111211211111111111111111111111", "positions_angstrom": [[6.141, 8.973, 7.428], [10.357, 4.087, 11.825], [9.391, 1.949, 9.187], [10.166, 5.298, 6.381], [1.024, 7.687, 9.927], [6.963, 2.756, 8.54], [8.34, 3.205, 9.288], [0.845, 0.244, 13.594], [1.742, 6.793, 5.609], [4.584, 8.67, 10.543], [8.683, 5.002, 6.988], [8.8, 0.45, 11.251], [8.762, 3.835, 12.226], [1.497, 6.772, 16.708], [5.403, 3.307, 6.582], [3.148, 7.397, 7.786], [1.824, 9.548, 8.11], [3.17, 6.574, 6.382], [3.683, 3.306, 8.56], [4.172, 9.455, 9.177], [3.798, 9.092, 11.912], [6.585, 1.535, 11.977], [6.342, 7.574, 13.062], [3.565, 3.219, 10.196], [4.144, 7.075, 10.349], [0.199, 6.823, 6.132], [8.494, 9.266, 6.704], [4.538, 7.1, 5.653], [6.724, 8.22, 5.132], [4.221, 1.971, 11.002], [2.061, 4.279, 12.966], [7.877, 6.436, 6.766], [0.592, 8.653, 8.698], [1.06, 1.675, 12.713], [10.077, 9.801, 9.181], [9.026, 0.408, 9.656], [9.701, 8.131, 12.922], [3.825, 9.677, 13.452], [7.638, 0.006, 8.942], [6.981, 7.55, 11.613], [10.418, 9.629, 12.88], [3.407, 5.007, 6.633], [8.854, 4.558, 8.561], [8.025, 3.585, 10.809], [5.357, 8.448, 6.07], [8.851, 2.422, 13.041], [4.016, 9.436, 6.412], [3.355, 2.272, 15.674], [8.147, 7.855, 5.922], [7.968, 3.675, 6.302], [6.979, 1.038, 6.594], [7.304, 10.127, 7.415], [5.071, 1.866, 12.422], [5.159, 5.804, 10.039], [4.493, 8.833, 14.661], [4.506, 4.257, 7.549], [0.11, 7.644, 7.534], [5.345, 5.358, 8.462], [2.318, 10.104, 13.811], [3.329, 9.028, 7.861], [9.567, 7.525, 5.154], [6.842, 2.643, 6.93], [5.33, 5.257, 14.945], [8.858, 8.197, 18.142], [2.769, 6.309, 15.792], [8.04, 1.105, 12.517], [4.258, 4.616, 10.726], [0.032, 6.828, 16.093], [6.187, 8.733, 10.747], [1.232, 3.185, 12.114], [8.849, 8.01, 14.312], [4.735, 0.548, 13.385], [10.395, 3.59, 23.866], [3.336, 9.416, 18.482], [8.594, 5.427, 18.4], [10.393, 10.28, 22.341], [5.143, 9.162, 22.053], [6.781, 5.327, 20.24], [5.138, 6.71, 19.719], [5.142, 6.44, 21.854], [5.144, 3.911, 22.044], [6.891, 3.591, 23.863], [1.445, 5.693, 17.947], [8.643, 9.166, 22.048], [5.073, 1.632, 19.687], [6.893, 5.029, 22.334], [10.396, 6.396, 23.806], [10.391, 1.147, 23.818], [6.867, 2.678, 19.994], [1.642, 9.161, 22.049], [10.48, 5.318, 20.226], [3.459, 5.385, 20.238], [1.642, 7.688, 23.438], [3.311, 0.001, 20.171], [1.585, 1.723, 16.498], [8.644, 3.916, 22.052], [1.773, 8.255, 17.497], [0.162, 7.829, 19.81], [10.338, 2.515, 19.817], [10.484, 9.36, 18.521], [5.151, 1.19, 21.857], [8.643, 6.443, 21.851], [3.39, 8.836, 23.868], [6.863, 0.088, 19.709], [4.416, 0.58, 17.916], [10.362, 10.487, 20.159], [5.286, 1.676, 16.347], [1.643, 2.442, 23.442], [8.776, 6.794, 19.765], [5.142, 7.69, 23.44], [8.976, 0.207, 17.895], [8.376, 2.774, 17.955], [10.395, 5.027, 22.334], [3.394, 6.394, 23.81], [1.648, 6.438, 21.852], [10.391, 8.838, 23.865], [3.393, 10.275, 22.34], [7.078, 9.216, 18.089], [6.892, 6.397, 23.809], [6.893, 8.839, 23.866], [8.644, 1.195, 21.857], [1.72, 1.64, 19.782], [1.645, 3.908, 22.048], [5.462, 2.852, 17.889], [3.394, 3.588, 23.865], [3.394, 5.026, 22.335], [8.642, 7.693, 23.436], [5.145, 2.443, 23.439], [3.396, 1.146, 23.809], [8.58, 1.488, 19.607], [1.639, 1.188, 21.86], [6.92, 7.832, 19.689], [5.054, 8.445, 17.974], [6.893, 10.281, 22.342], [6.922, 4.22, 18.534], [7.084, 7.878, 16.301], [5.457, 5.685, 18.018], [8.644, 2.442, 23.443], [6.659, 0.143, 16.426], [1.783, 2.819, 18.109], [6.898, 1.148, 23.817], [0.015, 2.86, 16.22], [3.442, 2.561, 20.129], [1.766, 6.424, 19.82], [6.579, 6.193, 10.716], [0.34, 0.603, 15.101], [6.79, 2.684, 15.372], [10.342, 4.037, 18.166], [4.959, 6.943, 16.201], [1.974, 3.257, 10.626], [0.376, 7.049, 12.764], [8.585, 7.903, 11.697], [6.962, 4.448, 14.663], [8.01, 0.271, 13.88], [8.049, 5.171, 15.929], [3.31, 7.838, 19.743], [1.497, 6.219, 11.296], [6.801, 9.111, 14.499], [1.583, 0.244, 18.036], [7.936, 4.84, 13.126], [4.838, 3.16, 13.297], [8.684, 1.564, 15.911], [8.71, 6.848, 15.812], [3.488, 4.249, 14.579]]}, "structure_after_r2SCAN": {"cell_angstrom": [10.5, 10.5, 29.0], "elements": "O O O O O O Si Si O Si Si O Si Si O O O Si O O O O O Si O Si O O O O O O Si O O Si Si Si O Si O O O O Si O O O Si O O Si Si Si O Si O O O Si O Si O O O Si O O O Si O O O Hf O Hf O O Hf O O O O O Hf Hf O O O O O O Hf O Hf O O O O Hf O O O O O O Hf Hf Hf Hf O O Hf O O O Hf Hf O O O Hf O O O Hf Hf Hf O Hf O O O Hf Hf O O Hf O O O O O Hf O O O Eu Eu O O O Ga O O O Eu Eu O O O Eu Ga Eu", "tags": "01001011010111000000111110000110010111011001010100001110001000111111111121122112221212221211211211112221111212112222212221212222212112111211211111111111111111111111", "positions_angstrom": [[6.141, 8.973, 7.428], [10.364, 4.114, 11.653], [9.391, 1.949, 9.187], [10.166, 5.298, 6.381], [1.047, 7.711, 9.918], [6.963, 2.756, 8.54], [8.342, 3.206, 9.284], [0.844, 0.294, 13.509], [1.742, 6.793, 5.609], [4.564, 8.637, 10.532], [8.683, 5.002, 6.988], [8.845, 0.498, 11.233], [8.802, 3.94, 12.148], [1.554, 6.91, 16.505], [5.403, 3.307, 6.582], [3.148, 7.397, 7.786], [1.824, 9.548, 8.11], [3.17, 6.574, 6.382], [3.683, 3.306, 8.56], [4.172, 9.455, 9.177], [3.686, 8.963, 11.877], [6.646, 1.626, 11.922], [6.323, 7.501, 13.09], [3.594, 3.17, 10.174], [4.149, 7.035, 10.321], [0.199, 6.823, 6.132], [8.494, 9.266, 6.704], [4.538, 7.1, 5.653], [6.724, 8.22, 5.132], [4.3, 1.883, 10.854], [2.025, 4.346, 12.819], [7.877, 6.436, 6.766], [0.592, 8.653, 8.698], [0.999, 1.729, 12.642], [10.077, 9.801, 9.181], [9.034, 0.411, 9.646], [9.712, 8.164, 12.912], [3.809, 9.683, 13.361], [7.638, 0.006, 8.942], [6.971, 7.524, 11.644], [10.459, 9.644, 12.805], [3.407, 5.007, 6.633], [8.854, 4.558, 8.561], [7.994, 3.629, 10.785], [5.357, 8.448, 6.07], [8.874, 2.546, 13.0], [4.016, 9.436, 6.412], [3.431, 2.22, 15.526], [8.147, 7.855, 5.922], [7.968, 3.675, 6.302], [6.979, 1.038, 6.594], [7.304, 10.127, 7.415], [5.096, 1.826, 12.301], [5.18, 5.766, 10.044], [4.454, 8.896, 14.603], [4.506, 4.257, 7.549], [0.11, 7.644, 7.534], [5.345, 5.358, 8.462], [2.351, 10.241, 13.696], [3.329, 9.028, 7.861], [9.567, 7.525, 5.154], [6.842, 2.643, 6.93], [5.27, 5.289, 14.672], [8.915, 8.431, 17.952], [2.749, 6.449, 15.496], [8.096, 1.211, 12.464], [4.29, 4.57, 10.721], [0.025, 6.718, 16.055], [6.152, 8.722, 10.802], [1.21, 3.216, 12.0], [8.892, 8.078, 14.316], [4.851, 0.428, 13.155], [10.496, 3.785, 23.621], [3.415, 9.58, 18.291], [8.685, 5.696, 18.156], [10.495, 10.476, 22.095], [5.245, 9.357, 21.808], [6.886, 5.513, 19.994], [5.217, 6.88, 19.509], [5.244, 6.635, 21.609], [5.246, 4.106, 21.799], [6.993, 3.786, 23.618], [1.699, 5.855, 17.756], [8.745, 9.361, 21.802], [5.219, 1.834, 19.482], [6.995, 5.224, 22.089], [10.497, 6.592, 23.56], [10.493, 1.342, 23.572], [6.996, 2.883, 19.745], [1.744, 9.356, 21.804], [10.57, 5.531, 19.988], [3.558, 5.591, 20.021], [1.744, 7.883, 23.192], [3.378, 0.172, 19.958], [1.659, 1.789, 16.318], [8.746, 4.111, 21.806], [1.814, 8.423, 17.208], [0.262, 8.015, 19.546], [10.46, 2.7, 19.568], [10.557, 9.569, 18.308], [5.252, 1.385, 21.611], [8.745, 6.638, 21.606], [3.492, 9.032, 23.623], [6.968, 0.286, 19.534], [4.555, 0.71, 17.772], [10.456, 10.668, 19.946], [5.36, 1.783, 16.194], [1.745, 2.637, 23.197], [8.877, 7.008, 19.557], [5.244, 7.885, 23.195], [9.11, 0.449, 17.707], [8.494, 2.998, 17.718], [10.497, 5.222, 22.089], [3.495, 6.589, 23.564], [1.749, 6.633, 21.606], [10.493, 9.033, 23.619], [3.495, 10.47, 22.094], [7.099, 9.38, 17.956], [6.994, 6.592, 23.563], [6.995, 9.034, 23.621], [8.746, 1.39, 21.611], [1.85, 1.816, 19.564], [1.747, 4.104, 21.802], [5.59, 3.016, 17.66], [3.496, 3.783, 23.62], [3.496, 5.222, 22.09], [8.744, 7.888, 23.191], [5.246, 2.638, 23.193], [3.497, 1.341, 23.564], [8.702, 1.712, 19.389], [1.741, 1.384, 21.614], [7.005, 8.008, 19.511], [5.126, 8.581, 17.836], [6.995, 10.476, 22.096], [7.032, 4.444, 18.258], [7.115, 8.012, 16.225], [5.499, 5.819, 17.837], [8.745, 2.638, 23.198], [6.723, 0.269, 16.292], [1.905, 2.939, 17.862], [6.999, 1.343, 23.572], [0.215, 3.043, 15.9], [3.564, 2.735, 19.879], [1.862, 6.624, 19.61], [6.59, 6.191, 10.709], [0.373, 0.618, 15.031], [6.784, 2.769, 15.114], [10.478, 4.264, 17.885], [4.997, 7.007, 15.98], [2.013, 3.161, 10.566], [0.379, 7.078, 12.755], [8.557, 7.956, 11.716], [6.94, 4.547, 14.494], [8.134, 0.363, 13.808], [7.819, 5.286, 15.914], [3.369, 8.024, 19.523], [1.732, 6.351, 11.37], [6.82, 9.245, 14.39], [1.69, 0.377, 17.858], [8.049, 4.998, 13.057], [4.695, 3.071, 13.172], [8.773, 1.749, 15.722], [8.69, 6.919, 15.862], [3.391, 4.267, 14.51]]}, "run_times": ["melt and quench of 2 cells with the learned potential PET-MAD, 64 runs (164 atoms): 2,820 to 4,438 s each on 4 vCPUs (AMD EPYC, Intel Xeon).", "r²SCAN relaxation in VASP, 128 runs (164 atoms): 998 to 4,667 s each on 16 vCPUs (AMD EPYC, Intel Xeon).", "HSE06 single point in VASP, 4 runs (164 atoms): 1,735 to 1,908 s each on 16 vCPUs (AMD EPYC, Intel Xeon)."]}